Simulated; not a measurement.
{"formula": "Sr11Mg2Si10", "space_group": "C2/m", "property": "core-level shift in X-ray photoemission", "of": {"line": "Mg 2p", "reference": "magnesium, in space group 194"}, "method": {"name": "r²SCAN without spin–orbit coupling, with a core electron lifted to the Fermi level on one atom in a supercell of 69 atoms, and the valence electrons relaxed (ΔSCF). Our own script subtracts the reference crystal's result", "program": "VASP 6.6.1", "known_error": "Our only tests on magnets were ten lines of Fe, Co, Ni, NiO, Co₃Sn₂S₂, CuBi₂O₄ and VN (to which r²SCAN gives moments), of which divalent Cu's lay 1.5 eV below the measured one, and the others from 0.7 below to 0.4 above, while in ionic oxides without moments most lines were about 1 eV too high."}, "notes": ["A positive shift is a higher binding energy than the reference's. The initial-state part is from the level's depth in the ground state, and the screening part is positive where the hole is screened less well than in the reference. Satellites, vibrations and surfaces are left out.", "The level's depth is from the crystal's own cell, and the screening part from two runs of the supercell with the same settings, with the hole and without. There the hole's atom is a species of its own, and the others may have softer PAW files.", "The reference was calculated at its measured structure."], "caution": "The crystal's structure or ground state is in some doubt; see the notes after the results.", "structure": {"cell": {"a": 19.695, "b": 4.759, "c": 14.872, "beta": 112.09}, "sites": [["Sr", "2a", 0, 0, 0], ["Sr", "4i", 0.0717, 0, 0.4424], ["Sr", "4i", 0.1441, 0, 0.7162], ["Sr", "4i", 0.294, 0, 0.6223], ["Sr", "4i", 0.3425, 0, 0.8955], ["Sr", "4i", 0.4828, 0, 0.1971], ["Mg", "4i", 0.2801, 0, 0.0828], ["Si", "4i", 0.1113, 0, 0.2366], ["Si", "4i", 0.1433, 0, 0.9297], ["Si", "4i", 0.2398, 0, 0.2532], ["Si", "4i", 0.3307, 0, 0.4205], ["Si", "4i", 0.4544, 0, 0.4163]], "relaxed_in": "r²SCAN", "starting_structure": "a calculated one from the Materials Project"}, "values": {"binding_energy_from_the_fermi_level_eV": 49.78, "binding_energy_shift_eV": 0.28, "initial_state_part_eV": -0.06, "screening_part_eV": 0.34, "counted_from": "the Fermi level", "reference_counted_from": "the Fermi level"}, "ground_state": {"method": "r²SCAN", "program": "our DFT code", "energy_above_hull_meV_per_atom": 6, "magnetic_order": "ferromagnetic", "kind_of_order_is_decided_in_this_method": false}, "notes_on_the_results": {"notes": ["The spins were started in the crystal's ferromagnetic order. The reference, magnesium, is calculated with no moments allowed, so any shift includes what the moments themselves do.", "The remaining notes are on the crystal's structure and ground state.", "The magnetic order is undecided, since no order with opposed spins was tried. DFT often gives a metal weak moments that the real one lacks, so this one's may not be real."]}, "run_times": {"this_property": ["VASP, r²SCAN ground state with its core levels, 2 runs: 19 s (2 atoms, 5,733 k-points) and 20 min (23 atoms, 144 k-points, spin-polarised) on 16 vCPUs (AMD EPYC).", "VASP, r²SCAN ΔSCF core-level binding energy from a ground state and a core-hole run, 2 runs: 2.1 min (36 atoms, 48 k-points) and 46 min (69 atoms, 18 k-points, spin-polarised) on 16 vCPUs (AMD EPYC).", "Together these used 18 vCPU-hours.", "Its runs, timed or not, include those on its reference."]}}